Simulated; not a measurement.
{"formula": "Ga2O3", "crystal": "β-Ga2O3", "space_group": "C2/m", "property": "how much a point defect lowers the lattice thermal conductivity", "of": {"defect": "Cr on Ga's site", "site": "4i (0.3412, 0, 0.1853)", "charge": 0, "unpaired_electrons": 3, "guest's_distance_from_that_site_in_r²SCAN_Å": 0.05, "masses_amu": {"Cr": 52.0, "Ga": 69.7}, "1e20_per_cm3_as_percent_of_the_atoms": 0.11}, "series": ["Defects on Ga's site in β-Ga2O3, at a charge of 0, as scatterers of heat", "Cr on Ga's site in β-Ga2O3, at each charge, as a scatterer of heat", "Cr on Ga's site in different crystals, at a charge of 0, as a scatterer of heat"], "method": {"programs": "VASP 6.6.1 for the forces, phono3py 4.13 for three-phonon scattering and the Boltzmann equation, FourPhonon 1.3 for four-phonon scattering, and our own scripts for the sum over the three lowest branches, isotope scattering (by Tamura's formula), relaxations, force constants and T-matrix", "steps": ["The defect's spin and starting structure were taken from a separate search of ours in VASP, among several structures. By that search's energies in r²SCAN, set against HSE06's band edges, this is its stable charge for Fermi levels from 1.68 to 4.2 eV above the valence-band top, in a gap of 4.2 eV.", "It was relaxed in r²SCAN in supercells of 90 and 160 sites, and from r²SCAN's structure in HSE06 and in PBEsol in 90, each at that method's own lattice constants, with its spin held. Its distances and stretching constants are given for the large supercell in r²SCAN, and for the small one in the other two. ", "In each of those, force constants were calculated for the guest and its first neighbours, and for any far-moved or spin-bearing atoms and their neighbours, by moves of ±0.02 Å, with symmetry used for equivalent atoms. In r²SCAN's small supercell that was done for the nearest 16 atoms, out to about the second neighbours, and every method takes the outer ones' part from there. HSE06 and PBEsol take the change from the small supercell to the large one from r²SCAN. Further out, to about 9 Å, the change in the force constants comes from the defect's strain and the pure crystal's third-order constants.", "Each phonon's rate of scattering is the T-matrix's, which holds to all orders for one defect in an endless crystal (after Mingo and others, 2010). It's averaged over the defect's orientations, multiplied by the concentration, and added to the phonon's other rates. A rate that is given for a frequency is a weighted mean over the phonons within about 12% of it, each scaled to it as the fourth power (or within about 20% and as the square, for the pure crystal's). So near a sharp resonance it can be far from the rate at that very frequency. Mass and bonds interfere, so their separate parts don't add up to the whole. A resonance here is a frequency at which one scattering channel's phase shift rises through an odd multiple of π/2, where that channel scatters as strongly as it can. It may be sharp or very broad, and is counted only if the shift goes on by at least 0.1π before it falls back. The shifts are found with the crystal's spectrum smoothed over about 0.2% of its highest frequency, so a resonance that needs a sharper feature of that spectrum, such as a flat band's edge, isn't counted. In 200 tests on coarser grids of frequencies and wavevectors, 96% gave the same result within 3%. In the others the lowest resonance moved by up to 60%, or was found on only one grid.", "The pure crystal was relaxed in each method, at 0 K and with no thermal expansion. HSE06's was relaxed in r²SCAN with the hybrid's change in the forces and stress added, as found in a supercell of 90 atoms.", "Its harmonic force constants come from moving each atom by ±0.02 Å, in r²SCAN in a supercell of 160 atoms. HSE06's and PBEsol's are those, plus the method's own difference from r²SCAN in 90 atoms. Each supercell has one k-point, away from Γ, and a cutoff of 420 eV. The dipoles' long-range part has VASP's Born charges in PBEsol, and the electronic permittivity in r²SCAN from our DFT code. It's multiplied by 1.05 in HSE06 and 0.91 in PBEsol, as fitted to their distant force constants.", "Its third- and fourth-order constants were fitted to the forces in small, randomly shaken supercells, in r²SCAN and in PBEsol. HSE06 has no fit of its own. It takes r²SCAN's, with the third order multiplied by 0.99, the ratio of the two methods' cubic forces in one shaken supercell.", "The conductivity is the lattice's alone, with three-phonon, four-phonon and natural isotope scattering, and is a mean over directions unless one is named. Relaxation times were summed over a mesh of 2,990 wavevectors, except in the three lowest branches, which our own script summed over 6,000 distinct ones that crowd towards Γ. There the three- and four-phonon rates are interpolated, with the three-phonon ones near Γ calculated on meshes two and four times as fine. For longer waves than were calculated, both are taken to fall as the square of the frequency. What the full solution of the Boltzmann equation adds to the relaxation times' result was taken from a mesh of 126 wavevectors, and the tunnelling between branches was added."], "known_error": "This method missed our pass mark against measurements at 300 K. For 11 impurities that give few free carriers, r²SCAN's added thermal resistivity is typically off by a factor of 1.6, either way, where the mark was 1.5. The worst three are off by 2.5 to 3, and the conductivity itself typically by 22%. Of 21 pairs of their samples that differ clearly, 15 are in the right order. A twelfth impurity gave no result. No oxide is in that check. The change in the force constants is cut off beyond the nearest atoms, in every method alike. Against r²SCAN's own forces for a frozen sound wave, on ten dopants, that put the bonds' part of the scattering off by about 10% in the middle of the acoustic band, and by a typical factor of 1.5 (2.7 at worst) at the lowest frequencies tested, either way. Against published calculations of 12 defects, r²SCAN's added resistivity is within 40% for nine. For three shallow dopants it's about two to four times smaller than theirs, which we haven't explained."}, "results": {"r²SCAN": {"mean_conductivity_at_300_K_W_per_m_K": {"pure": 19.0, "1e17 per cm³": 19.0, "1e18 per cm³": 19.0, "1e19 per cm³": 19.0, "1e20 per cm³": 18.6, "1e21 per cm³": 16.0}, "defects_per_cm3_that_lower_it_by": {"a tenth": 5.2e+20, "half": "over 1e21"}, "with_1e20_defects_per_cm3": {"fall_at_300_K_percent": 2.4, "added_thermal_resistivity_at_300_K_m_K_per_kW": 1.3, "conductivity_at_300_K_with_part_of_the_scattering_W_per_m_K": {"the change of mass alone": 18.9, "the change of the bonds alone": 18.7}, "other_conductivities_W_per_m_K": {"along a, at 300 K": {"pure": 14.1, "with_defects": 13.8}, "along b, at 300 K": {"pure": 24.5, "with_defects": 23.7}, "across a and b, at 300 K": {"pure": 18.6, "with_defects": 18.2}, "at 200 K": {"pure": 32.5, "with_defects": 31.1}, "at 400 K": {"pure": 13.6, "with_defects": 13.4}, "at 600 K": {"pure": 8.71, "with_defects": 8.62}, "with boundaries that limit free paths to 20 nm, at 300 K": {"pure": 6.17, "with_defects": 5.99}, "with boundaries that limit free paths to 100 nm, at 300 K": {"pure": 10.2, "with_defects": 9.86}, "with boundaries that limit free paths to 1000 nm, at 300 K": {"pure": 15.0, "with_defects": 14.6}}, "below_which_half_of_the_heat_is_carried_by_relaxation_times_at_300_K": {"frequency_THz": {"pure": 2.3}, "free_path_nm": {"pure": 79}}, "mean_scattering_rates_of_phonons_at_300_K_per_ns": {"1 THz": {"by_the_defects": 0.032, "by_their_mass_alone": 0.0051, "by_their_bonds_alone": 0.026, "in_the_pure_crystal": 16}, "1.5 THz": {"by_the_defects": 0.16, "by_their_mass_alone": 0.027, "by_their_bonds_alone": 0.13, "in_the_pure_crystal": 36}, "2 THz": {"by_the_defects": 0.61, "by_their_mass_alone": 0.098, "by_their_bonds_alone": 0.48, "in_the_pure_crystal": 63}, "3 THz": {"by_the_defects": 2.6, "by_their_mass_alone": 0.47, "by_their_bonds_alone": 2.0, "in_the_pure_crystal": 130}, "4 THz": {"by_the_defects": 15, "by_their_mass_alone": 3.6, "by_their_bonds_alone": 12, "in_the_pure_crystal": 210}, "6 THz": {"by_the_defects": 33, "by_their_mass_alone": 7.8, "by_their_bonds_alone": 17, "in_the_pure_crystal": 320}}}, "lowest_resonance": {"frequency_THz": 5.3}, "the_guest's_neighbours": [{"to": "3 O", "distance_Å": 1.97, "stretching_constant_eV_per_Å2": 6.8}, {"to": "1 O", "distance_Å": 2.0, "stretching_constant_eV_per_Å2": 5.2}, {"to": "2 O", "distance_Å": 2.04, "stretching_constant_eV_per_Å2": 3.6}], "Ga's_neighbours_in_the_pure_crystal": [{"to": "3 O", "distance_Å": 1.95, "stretching_constant_eV_per_Å2": 6.1}, {"to": "1 O", "distance_Å": 2.01, "stretching_constant_eV_per_Å2": 3.3}, {"to": "2 O", "distance_Å": 2.08, "stretching_constant_eV_per_Å2": 1.2}], "principal_stiffnesses_against_moving_that_atom_alone_eV_per_Å2": {"Cr": [20.5, 25.3, 25.8], "Ga in the pure crystal": [13.7, 18.4, 19.8]}}, "HSE06": {"mean_conductivity_at_300_K_W_per_m_K": {"pure": 16.4, "1e17 per cm³": 16.4, "1e18 per cm³": 16.4, "1e19 per cm³": 16.4, "1e20 per cm³": 16.1, "1e21 per cm³": 14.0}, "defects_per_cm3_that_lower_it_by": {"a tenth": 5.6e+20, "half": "over 1e21"}, "with_1e20_defects_per_cm3": {"fall_at_300_K_percent": 2.3, "added_thermal_resistivity_at_300_K_m_K_per_kW": 1.4, "conductivity_at_300_K_with_part_of_the_scattering_W_per_m_K": {"the change of mass alone": 16.3, "the change of the bonds alone": 16.2}, "other_conductivities_W_per_m_K": {"along a, at 300 K": {"pure": 12.1, "with_defects": 11.9}, "along b, at 300 K": {"pure": 20.9, "with_defects": 20.3}, "across a and b, at 300 K": {"pure": 16.3, "with_defects": 16.0}, "at 200 K": {"pure": 27.7, "with_defects": 26.6}, "at 400 K": {"pure": 11.8, "with_defects": 11.6}, "at 600 K": {"pure": 7.61, "with_defects": 7.54}, "with boundaries that limit free paths to 20 nm, at 300 K": {"pure": 5.65, "with_defects": 5.49}, "with boundaries that limit free paths to 100 nm, at 300 K": {"pure": 9.04, "with_defects": 8.77}, "with boundaries that limit free paths to 1000 nm, at 300 K": {"pure": 13.1, "with_defects": 12.7}}, "below_which_half_of_the_heat_is_carried_by_relaxation_times_at_300_K": {"frequency_THz": {"pure": 2.2}, "free_path_nm": {"pure": 74}}, "mean_scattering_rates_of_phonons_at_300_K_per_ns": {"1 THz": {"by_the_defects": 0.045, "by_their_mass_alone": 0.005, "by_their_bonds_alone": 0.039, "in_the_pure_crystal": 21}, "1.5 THz": {"by_the_defects": 0.22, "by_their_mass_alone": 0.027, "by_their_bonds_alone": 0.18, "in_the_pure_crystal": 47}, "2 THz": {"by_the_defects": 0.89, "by_their_mass_alone": 0.098, "by_their_bonds_alone": 0.73, "in_the_pure_crystal": 82}, "3 THz": {"by_the_defects": 3.1, "by_their_mass_alone": 0.5, "by_their_bonds_alone": 2.4, "in_the_pure_crystal": 160}, "4 THz": {"by_the_defects": 17, "by_their_mass_alone": 4.1, "by_their_bonds_alone": 15, "in_the_pure_crystal": 280}, "6 THz": {"by_the_defects": 40, "by_their_mass_alone": 8.4, "by_their_bonds_alone": 22, "in_the_pure_crystal": 380}}}, "lowest_resonance": {"frequency_THz": 5.2}, "the_guest's_neighbours": [{"to": "3 O", "distance_Å": 1.96, "stretching_constant_eV_per_Å2": 6.6}, {"to": "1 O", "distance_Å": 2.0, "stretching_constant_eV_per_Å2": 5.1}, {"to": "2 O", "distance_Å": 2.04, "stretching_constant_eV_per_Å2": 3.4}], "Ga's_neighbours_in_the_pure_crystal": [{"to": "2 O", "distance_Å": 1.94, "stretching_constant_eV_per_Å2": 5.8}, {"to": "1 O", "distance_Å": 1.94, "stretching_constant_eV_per_Å2": 5.4}, {"to": "1 O", "distance_Å": 2.01, "stretching_constant_eV_per_Å2": 3.1}, {"to": "2 O", "distance_Å": 2.08, "stretching_constant_eV_per_Å2": 0.8}], "principal_stiffnesses_against_moving_that_atom_alone_eV_per_Å2": {"Cr": [20.9, 25.2, 26.0], "Ga in the pure crystal": [13.3, 17.4, 19.4]}}, "PBEsol": {"mean_conductivity_at_300_K_W_per_m_K": {"pure": 17.2, "1e17 per cm³": 17.2, "1e18 per cm³": 17.2, "1e19 per cm³": 17.2, "1e20 per cm³": 16.8, "1e21 per cm³": 14.4}, "defects_per_cm3_that_lower_it_by": {"a tenth": 4.9e+20, "half": "over 1e21"}, "with_1e20_defects_per_cm3": {"fall_at_300_K_percent": 2.6, "added_thermal_resistivity_at_300_K_m_K_per_kW": 1.5, "conductivity_at_300_K_with_part_of_the_scattering_W_per_m_K": {"the change of mass alone": 17.1, "the change of the bonds alone": 16.9}, "other_conductivities_W_per_m_K": {"along a, at 300 K": {"pure": 12.5, "with_defects": 12.2}, "along b, at 300 K": {"pure": 22.4, "with_defects": 21.7}, "across a and b, at 300 K": {"pure": 16.8, "with_defects": 16.4}, "at 200 K": {"pure": 29.1, "with_defects": 27.8}, "at 400 K": {"pure": 12.3, "with_defects": 12.1}, "at 600 K": {"pure": 7.93, "with_defects": 7.84}, "with boundaries that limit free paths to 20 nm, at 300 K": {"pure": 5.83, "with_defects": 5.65}, "with boundaries that limit free paths to 100 nm, at 300 K": {"pure": 9.48, "with_defects": 9.16}, "with boundaries that limit free paths to 1000 nm, at 300 K": {"pure": 13.8, "with_defects": 13.3}}, "below_which_half_of_the_heat_is_carried_by_relaxation_times_at_300_K": {"frequency_THz": {"pure": 2.2}, "free_path_nm": {"pure": 72}}, "mean_scattering_rates_of_phonons_at_300_K_per_ns": {"1 THz": {"by_the_defects": 0.04, "by_their_mass_alone": 0.0059, "by_their_bonds_alone": 0.033, "in_the_pure_crystal": 18}, "1.5 THz": {"by_the_defects": 0.2, "by_their_mass_alone": 0.031, "by_their_bonds_alone": 0.16, "in_the_pure_crystal": 40}, "2 THz": {"by_the_defects": 0.87, "by_their_mass_alone": 0.12, "by_their_bonds_alone": 0.69, "in_the_pure_crystal": 70}, "3 THz": {"by_the_defects": 3.5, "by_their_mass_alone": 0.51, "by_their_bonds_alone": 2.9, "in_the_pure_crystal": 140}, "4 THz": {"by_the_defects": 18, "by_their_mass_alone": 4.1, "by_their_bonds_alone": 15, "in_the_pure_crystal": 230}, "6 THz": {"by_the_defects": 35, "by_their_mass_alone": 6.1, "by_their_bonds_alone": 19, "in_the_pure_crystal": 350}}}, "lowest_resonance": {"frequency_THz": 5.0}, "the_guest's_neighbours": [{"to": "3 O", "distance_Å": 1.96, "stretching_constant_eV_per_Å2": 6.6}, {"to": "1 O", "distance_Å": 1.99, "stretching_constant_eV_per_Å2": 5.1}, {"to": "2 O", "distance_Å": 2.03, "stretching_constant_eV_per_Å2": 3.5}], "Ga's_neighbours_in_the_pure_crystal": [{"to": "3 O", "distance_Å": 1.95, "stretching_constant_eV_per_Å2": 5.7}, {"to": "1 O", "distance_Å": 2.02, "stretching_constant_eV_per_Å2": 3.2}, {"to": "2 O", "distance_Å": 2.08, "stretching_constant_eV_per_Å2": 1.2}], "principal_stiffnesses_against_moving_that_atom_alone_eV_per_Å2": {"Cr": [19.6, 24.3, 25.0], "Ga in the pure crystal": [12.6, 16.7, 18.4]}}}, "agreement": "At 300 K, 1e20 of these defects per cm³ lower the mean conductivity by 2.4% in r²SCAN, 2.3% in HSE06 and 2.6% in PBEsol. So the methods agree closely on the added resistivity, whose largest value is 1.16 times the smallest. Beside that of the Ga that it replaces, the guest's mean stiffness is 38% higher in r²SCAN, 44% higher in HSE06 and 44% higher in PBEsol. In every method the change of the bonds alone scatters more than that of mass. The lowest resonance is at 5.3 THz in r²SCAN, 5.2 THz in HSE06 and 5.0 THz in PBEsol.", "structure": {"host": {"cell_in_Å": {"r²SCAN": {"a": 12.276, "b": 3.047, "c": 5.822, "β": 103.8}, "HSE06": {"a": 12.285, "b": 3.042, "c": 5.807, "β": 103.736}, "PBEsol": {"a": 12.273, "b": 3.049, "c": 5.811, "β": 103.733}}, "sites_in_r²SCAN": [["Ga", "4i", 0.0907, 0.0, 0.295], ["Ga", "4i", 0.3412, 0.0, 0.1853], ["O", "4i", 0.1647, 0.0, 0.6094], ["O", "4i", 0.1733, 0.0, 0.0629], ["O", "4i", 0.4963, 0.0, 0.7561]], "starting_structure": "a measured one from the Crystallography Open Database"}, "the_guest's_place_in_r²SCAN_as_fractions_of_the_cell": [0.34, 0.0, 0.176], "nearby_atoms_in_r²SCAN_in_Å_from_the_guest_with_x_along_a_and_y_in_the_plane_of_a_and_b": [["Cr", 0.0, 0.0, 0.0], ["O", 1.92, 0.0, 0.4], ["O", -0.35, -1.52, 1.2], ["O", -0.35, 1.52, 1.2], ["O", -1.9, 0.0, -0.64], ["O", 0.17, -1.52, -1.35], ["O", 0.17, 1.52, -1.35], ["Ga", 0.0, 3.05, 0.06], ["Ga", 0.0, -3.05, 0.06], ["Ga", -1.73, -1.53, -2.05], ["Ga", -1.73, 1.53, -2.05], ["Ga", -3.23, 0.0, 0.67], ["Ga", 0.11, -1.52, 2.98], ["Ga", 0.11, 1.52, 2.98], ["Ga", 2.91, -1.52, 0.68], ["Ga", 2.91, 1.52, 0.68]]}, "notes": {"on all the methods": ["These values are for this defect alone, spread at random, with no clusters or precipitates. The higher concentrations may be far more than the crystal can dissolve.", "Scattering by the defect's spin, or by its hopping between equivalent distortions, is left out.", "Spin–orbit coupling is left out.", "In r²SCAN, the added resistivity at 1e20 per cm³ changes by 3% without the finest mesh of wavevectors, by relaxation times, and by 6% if the second neighbours' own force constants come from the strain alone.", "One of the pure crystal's shear moduli can be found from its long waves in two ways, which elasticity requires to agree. As speeds of sound, they differ by 8% in r²SCAN, probably from errors in the supercell's most distant force constants. ", "The pure crystal's own force constants and scattering rates were calculated once beforehand, in 1,291 core-hours, which the runs below leave out."]}, "run_times": ["r²SCAN relaxation in VASP, 2 runs (90 to 160 atoms): 1,422 to 3,075 s each on 32 vCPUs (AMD EPYC, Intel Xeon).", "r²SCAN force constants in VASP, 10 runs (90 to 160 atoms): 2,046 to 5,660 s each on 32 vCPUs (AMD EPYC, Intel Xeon).", "the change in the force constants, and the supercell's stability, 4 runs: 1 to 3 s each on 4 vCPUs (AMD EPYC, Intel Xeon).", "the T-matrix, and the Boltzmann equation in phono3py, 3 runs: 114 to 180 s each on 16 vCPUs (Intel Xeon).", "the scattering's phase shifts, for any resonances, 3 runs: 58 to 76 s each on 16 vCPUs (AMD EPYC).", "HSE06 relaxation in VASP (90 atoms): 2,198 s on 32 vCPUs (Intel Xeon).", "HSE06 single point, with the orbitals' phases, in VASP (90 atoms): 1,431 s on 32 vCPUs (Intel Xeon).", "HSE06 force constants in VASP, 5 runs (90 atoms): 5,686 to 8,070 s each on 32 vCPUs (AMD EPYC).", "PBEsol relaxation in VASP (90 atoms): 764 s on 16 vCPUs (Intel Xeon).", "PBEsol force constants in VASP, 2 runs (90 atoms): 2,106 to 3,529 s each on 16 vCPUs (AMD EPYC, Intel Xeon)."]}